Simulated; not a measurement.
{"formula": "Y2AgBiO6", "space_group": "R3", "property": "orbital make-up of the electronic states", "method": {"name": "r²SCAN, with Löwdin's projections of the states", "program": "our DFT code", "known_error": "In our tests on 61 crystals, our DFT code and VASP agreed within 0.05 eV on a centre and 1 point on a share nine times in ten, but another choice of orbitals often changes a share by 10 to 60% of itself, and typically moves a centre by 0.1 eV, or by 0.3 for an early metal's d and 0.7 for a metal's p."}, "notes": ["Our DFT code projects the states on free atoms' orbitals, made orthogonal by Löwdin's method, and our own script averages over energy, so counts and shares are approximate.", "A shell's centre is the mean energy of the middle 80% of its filled states, over all its element's atoms, and its marks are the means around their 10% and 90% points. Its count includes its share of the bonds, so a formally empty shell has one too.", "What a shell has below the lowest energy that is counted, as in the 2s bands of N, O and F, is left out, so its count can be short.", "Energies are from the valence-band top, and states are counted down to −12 eV, or −17 for Bi 6s. A shell may have gaps between its marks, so its centre is a mean and needn't be a level. Weight in a distant band can pull a mark far out, and the centre too.", "The shares of the highest filled and the lowest empty state are means over any states that are degenerate with them. Those within 0.3 eV can differ, since a flatter band nearby can outweigh that state.", "The rest of the states lies in shells that aren't named, such as most elements' outer s, or in no orbital, as between the atoms. Most metals' empty p shells aren't projected on, so their neighbours' counts and shares take in part of that weight.", "The d shell of Y is wide enough to take in part of the neighbours' states, so its weight in the filled states can be too high.", "These states are calculated without spin–orbit coupling, which would split Bi 6p.", "The remaining notes are on the crystal's structure and ground state.", "r²SCAN puts Cu's and Ag's filled d levels too high, so such a compound's gap is typically 0.8 to 1.5 eV too narrow, and can close."], "structure": {"cell": {"a": 5.77, "c": 15.397}, "sites": [["Ag", "3a", 0, 0, 0], ["Y", "3a", 0, 0, 0.2387], ["Y", "3a", 0, 0, 0.7481], ["Bi", "3a", 0, 0, 0.5428], ["O", "9b", 0.0186, 0.3372, 0.1476], ["O", "9b", 0.076, 0.7011, 0.3039]], "relaxed_in": "r²SCAN", "starting_structure": "a calculated one from the Alexandria database"}, "values": {"filled_shells": {"Ag 4d": {"electrons_per_atom": 9.9, "centre_eV": -1.49, "lower_mark_eV": -3.1, "upper_mark_eV": -0.2}, "Y 4d": {"electrons_per_atom": 1.1, "centre_eV": -3.09, "lower_mark_eV": -4.7, "upper_mark_eV": -1.5}, "Bi 6s": {"electrons_per_atom": 1.0, "centre_eV": -9.17, "lower_mark_eV": -9.2, "upper_mark_eV": -8.2}, "Bi 6p": {"electrons_per_atom": 1.1, "centre_eV": -4.53, "lower_mark_eV": -4.8, "upper_mark_eV": -3.1}, "O 2p": {"electrons_per_atom": 5.0, "centre_eV": -2.53, "lower_mark_eV": -4.5, "upper_mark_eV": -0.9}}, "shares_within_0.3_eV_of_the_valence_band_top_percent": {"Ag 4d": 52, "O 2p": 44, "Y 4d": 2, "the rest": 2}, "shares_within_0.3_eV_of_the_conduction_band_bottom_percent": {"O 2p": 44, "Bi 6s": 19, "Y 4d": 4, "Ag 4d": 1, "the rest": 31}, "shares_of_the_highest_filled_state_percent": {"Ag 4d": 52, "O 2p": 44, "Y 4d": 1, "the rest": 2}, "shares_of_the_lowest_empty_state_percent": {"O 2p": 41, "Bi 6s": 18, "Y 4d": 4, "Ag 4d": 1, "the rest": 37}}, "ground_state": {"method": "r²SCAN", "program": "our DFT code", "energy_above_hull_meV_per_atom": 82, "magnetic_order": "none"}, "run_times": {"this_property": ["Our DFT code, r²SCAN single point with density of states (10 atoms, 6×6×6 k-mesh, 12×12×12 k-mesh for the density of states): 24 s on 16 vCPUs (AMD EPYC)."]}}